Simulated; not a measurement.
{"formula": "La2Pd2Ga3", "space_group": "C2/m", "property": "plasma frequency and Fermi velocity", "method": {"name": "r²SCAN", "program": "The DFT code and BoltzTraP2 26.3.1", "known_error": "In our tests on 28 metals, its plasma frequencies missed the measured ones by 13% in the median and were mostly too high, most of all in the magnets Fe and FeSn, at 1.7 and 2.6 times the measured."}, "notes": ["BoltzTraP2 interpolated the bands from 1102 irreducible k-points. The sums over the Fermi surface are at 300 K, without spin–orbit coupling. The plasma frequency is Drude's, unscreened. All electrons are taken to have one mean free path λ, which isn't calculated. Correlations that make electrons heavier are left out."], "values": {"plasma_frequency_eV": 3.79, "rms_fermi_velocity_1e5_m_per_s": 4.96, "resistivity_times_mean_free_path_1e-16_ohm_m2": 18.1, "lowest_plasma_frequency_eV": 3.38, "highest_plasma_frequency_eV": 4.29, "resistivity_times_mean_free_path_along_best_axis_1e-16_ohm_m2": 13.8, "resistivity_times_mean_free_path_along_worst_axis_1e-16_ohm_m2": 21.9}, "structure": {"cell": {"a": 10.51, "b": 4.466, "c": 6.875, "beta": 115.49}, "sites": [["La", "4i", 0.352, 0, 0.2272], ["Pd", "4i", 0.3649, 0, 0.7744], ["Ga", "2a", 0, 0, 0], ["Ga", "4i", 0.1192, 0, 0.431]], "relaxed_in": "r²SCAN", "starting_structure": "a calculated one from the Alexandria database"}, "ground_state": {"method": "r²SCAN", "program": "dft", "energy_above_hull_meV_per_atom": 83, "magnetic_order": "none"}, "notes_on_the_results": {"notes": ["The plasma frequency is 4.29 eV at 15° from c, 3.65 along b and 3.38 at 15° from the normal to the bc plane, with a root mean square of 3.79. On their own k-mesh, these sums have 0.47 states per eV and atom at the Fermi level.", "The resistivity times λ is 13.8 × 10⁻¹⁶ Ω m² at 10° from c, 20.9 along b and 21.9 at 10° from the normal to the bc plane, with a harmonic mean of 18.1."]}, "run_times": {"this_property": ["r²SCAN single point with band energies, 5 runs (7 atoms, 300 k-points): from 12 s (bands at 144 k-points) to 23 s (bands at 1,102 k-points) on 16 vCPUs (AMD EPYC), summing to 82 s.", "BoltzTraP2, band interpolation and Boltzmann transport, 3 runs (7 atoms, 5 bands): from 3 s (144 irreducible k-points) to 10 s (1,102 irreducible k-points) on 4 vCPUs (AMD EPYC), summing to 18 s.", "Together these used 23 vCPU-minutes."]}}